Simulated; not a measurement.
{"formula": "MoSe4Cl", "space_group": "P-1", "property": "orbital make-up of the electronic states", "method": {"name": "r²SCAN+rVV10, with Löwdin's projections of the states", "program": "our DFT code", "known_error": "In our tests on 61 crystals, our DFT code and VASP agreed within 0.05 eV on a centre and 1 point on a share nine times in ten, but another choice of orbitals often changes a share by 10 to 60% of itself, and typically moves a centre by 0.1 eV, or by 0.3 for an early metal's d and 0.7 for a metal's p."}, "notes": ["Our DFT code projects the states on free atoms' orbitals, made orthogonal by Löwdin's method, and our own script averages over energy, so counts and shares are approximate.", "A shell's centre is the mean energy of the middle 80% of its filled states, over all its element's atoms, and its marks are the means around their 10% and 90% points. Its count includes its share of the bonds, so a formally empty shell has one too.", "Energies are from the valence-band top, and states are counted down to −17 eV. A shell may have gaps between its marks, so its centre is a mean and needn't be a level. Weight in a distant band can pull a mark far out, and the centre too.", "The shares of the highest filled and the lowest empty state are means over any states that are degenerate with them. Those within 0.3 eV can differ, since a flatter band nearby can outweigh that state.", "The rest of the states lies in shells that aren't named, such as most elements' outer s, or in no orbital, as between the atoms. Most metals' empty p shells aren't projected on, so their neighbours' counts and shares take in part of that weight.", "These states are calculated without spin–orbit coupling, which would split Se 4p.", "The remaining notes are on the crystal's structure and ground state.", "The gap in r²SCAN+rVV10 is typically 20 to 30% too narrow, by our tests."], "structure": {"cell": {"a": 6.385, "b": 7.453, "c": 8.005, "alpha": 56.06, "beta": 66.56, "gamma": 76.22}, "sites": [["Mo", "2i", 0.2205, 0.0012, 0], ["Se", "2i", 0.0198, 0.6595, 0.1537], ["Se", "2i", 0.1303, 0.131, 0.6671], ["Se", "2i", 0.3933, 0.2042, 0.104], ["Se", "2i", 0.4567, 0.7113, 0.2457], ["Cl", "2i", 0.2566, 0.8087, 0.6084]], "relaxed_in": "r²SCAN+rVV10", "starting_structure": "a calculated one from the Open Quantum Materials Database"}, "values": {"filled_shells": {"Mo 4d": {"electrons_per_atom": 5.1, "centre_eV": null, "lower_mark_eV": null, "upper_mark_eV": -0.6}, "Se 4p": {"electrons_per_atom": 4.0, "centre_eV": -3.19, "lower_mark_eV": null, "upper_mark_eV": -0.9}, "Cl 3p": {"electrons_per_atom": 5.5, "centre_eV": -1.84, "lower_mark_eV": -4.2, "upper_mark_eV": -0.9}}, "shares_within_0.3_eV_of_the_valence_band_top_percent": {"Se 4p": 61, "Mo 4d": 29, "Cl 3p": 8, "the rest": 2}, "shares_within_0.3_eV_of_the_conduction_band_bottom_percent": {"Se 4p": 60, "Mo 4d": 34, "Cl 3p": 2, "the rest": 4}, "shares_of_the_highest_filled_state_percent": {"Se 4p": 65, "Mo 4d": 29, "Cl 3p": 5, "the rest": 2}, "shares_of_the_lowest_empty_state_percent": {"Se 4p": 69, "Mo 4d": 26, "Cl 3p": 1, "the rest": 4}}, "ground_state": {"method": "r²SCAN+rVV10", "program": "our DFT code", "energy_above_hull_meV_per_atom": 18, "magnetic_order": "none"}, "notes_on_the_results": {"notes": ["Part of Mo 4d lies far down, among the s bands, which pull its lower mark down to −7.9 eV, and can pull its centre too, which comes out at −2.73 eV, so neither is given as a value.", "Part of Se 4p lies far down, among the s bands, which pull its lower mark down to −6.1 eV, so that isn't given as a value."]}, "run_times": {"this_property": ["Our DFT code, r²SCAN+rVV10 single point with density of states (12 atoms, 80 k-points, 810-point k-mesh for the density of states): 84 s on 16 vCPUs (Intel Xeon)."]}}